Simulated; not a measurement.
{"formula": "Mn2GeS4", "space_group": "Pnma", "property": "magnetic ordering temperature, exchange couplings and magnons", "method": {"name": "r²SCAN linear response, with a classical Monte Carlo", "program": "The DFT code and UppASD 6.0.2"}, "notes": ["The spins are turned slightly, with all the electrons free to relax, and the energy is mapped on E = −Σ J e·e over pairs of unit vectors, so a positive J favours parallel spins.", "The magnons are from linear spin-wave theory without anisotropy.", "The Curie–Weiss temperature is much rougher than an ordering temperature, and can have the wrong sign where couplings compete.", "A coupling's neighbours are the number of such pairs that an atom of its first site has, on average.", "With the same couplings, quantum spins S would have mean-field and Curie–Weiss temperatures (S + 1)/S times as large as these classical ones.", "An element's sites are numbered as they come in the structure.", "The remaining notes are on the crystal's structure and ground state.", "r²SCAN can choose the wrong magnetic order, or give one to a crystal that really has none."], "caution": "The crystal's structure or ground state is in some doubt; see the notes after the results.", "values": {"neel_temperature_K": 111, "mean_field_temperature_K": 190, "curie_weiss_temperature_K": -315, "model_keeps_the_order": true, "magnon_bandwidth_meV": 29, "fastest_magnon_speed_km_per_s": 6.7, "slowest_magnon_speed_km_per_s": 2.9, "mean_spins_with_what_they_induce_μB": {"Mn1": 4.94, "Mn2": 4.9}, "chief_couplings": [{"pair": "Mn1–Mn1", "distance_Å": 3.7, "neighbours": 2, "spins": "parallel", "J_meV": -3.0}, {"pair": "Mn1–Mn2", "distance_Å": 3.92, "neighbours": 2, "spins": "parallel", "J_meV": -2.1}, {"pair": "Mn1–Mn2", "distance_Å": 4.55, "neighbours": 2, "spins": "opposed", "J_meV": -10.2}, {"pair": "Mn1–Mn2", "distance_Å": 4.6, "neighbours": 2, "spins": "opposed", "J_meV": -12.3}, {"pair": "Mn2–Mn2", "distance_Å": 4.8, "neighbours": 4, "spins": "opposed", "J_meV": -8.4}, {"pair": "Mn2–Mn2", "distance_Å": 6.9, "neighbours": 2, "spins": "parallel", "J_meV": -2.6}]}, "structure": {"cell": {"a": 12.717, "b": 7.403, "c": 6.021}, "sites": [["Mn", "4a", 0, 0, 0], ["Mn", "4c", 0.2287, 0.25, 0.4933], ["Ge", "4c", 0.4105, 0.25, 0.9146], ["S", "4c", 0.0702, 0.25, 0.7426], ["S", "4c", 0.4073, 0.25, 0.2789], ["S", "8d", 0.1677, 0.5157, 0.2495]], "relaxed_in": "r²SCAN", "starting_structure": "a calculated one from the Materials Project"}, "ground_state": {"method": "r²SCAN", "program": "dft", "energy_above_hull_meV_per_atom": 0, "magnetic_order": "antiferromagnetic"}, "notes_on_the_results": {"notes": ["In this calculation it is an insulator. The moment on S2 (0.17 μB) counts as induced, and not as a spin. Induced moments are by Hirshfeld's partitioning.", "All of one atom's couplings add up to: Mn1 +27.1, Mn2 +62.8 meV. In such a sum each counts as positive where it favours this order. The model fades them out between 7 and 14 Å, and each sum is of the faded ones, though the chief couplings are given whole. In the model, parallel spins lie 63 meV per spin above this order, with the structure held.", "In the model this order is stable against every small turn, so no spiral, canting or other order lies lower.", "The response is on a k-mesh of 32 points, with a smearing of 0.05 eV.", "For Cr, Mn, Fe and Ni, r²SCAN's couplings are usually too strong (judging by Alaei et al., arXiv:2504.15764). Classical spins order too low, which partly hides that in the temperature.", "The remaining notes are on the crystal's structure and ground state.", "Without a U, the gap in r²SCAN of a compound with moments on an open d shell can be several times too narrow."]}, "run_times": {"this_property": ["r²SCAN single point (28 atoms, 36 k-points, spin-polarised, light settings): 11 s on 16 vCPUs (AMD EPYC).", "r²SCAN single point with exchange couplings (28 atoms, 32 k-points, spin-polarised): 6.3 min on 16 vCPUs (Intel Xeon).", "UppASD, classical Heisenberg Monte Carlo temperature scan with the model's ground state and spin waves (8 spins and 656 couplings per cell, supercells of some thousands of spins): 3.1 min on 2 vCPUs (AMD EPYC).", "Together these used 1.8 vCPU-hours."]}}